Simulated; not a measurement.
{"formula": "YVOSe2", "space_group": "C2/m", "property": "lattice thermal conductivity", "of": {"temperature_K": 600}, "method": {"name": "the phonons' Boltzmann equation with three-phonon, four-phonon and isotope scattering but none by electrons or spins, and wave-like tunnelling between branches, on forces from r²SCAN", "program": "The DFT code, phono3py 4.13 and FourPhonon 1.3, with our own scripts for the force constants", "known_error": "In our test of r²SCAN near 300 K on 7 crystals with such strongly damped phonons, it was typically a factor of 1.4 from the measured value, and mostly too low. None of those was a metal or a magnet, or held hydrogen."}, "notes": ["The crystal is taken as perfectly ordered, and any mixing of its elements on one kind of site, as in a solid solution, would usually lower the conductivity, and greatly if their masses differ widely.", "The conductivity is a mean over directions, for the perfect lattice as it is at 0 K, whether or not that survives to this temperature.", "The force constants were fitted to the forces in 142 randomly displaced supercells, without the long-range forces of Born charges, which need a gap.", "The forces are those of the ferromagnetic state that was calculated, at 0 K. Heat that the spins carry is left out, and so is their scattering of phonons. That scattering would lower the lattice's part, above all where the spins are disordered.", "In r²SCAN the crystal has no gap, or one of under 0.1 eV. Heat that electrons carry, which is most of a good metal's, is left out, and so is their scattering of phonons. In our test, InAs, InSb and black phosphorus, whose calculated gaps are under 0.1 eV, came within 13% of their measured conductivities. Cu, TiC and θ-TaN came within 15% of the lattice's part in published calculations that have that scattering, but W was 4 times as high. Al was about 2 to 3.5 times as high as published even without it. TiN, HfN, TaC and NbC, which were checked for their high values, were 4 to 9 times as high as published lattice parts.", "The strongest bonds set the cubic forces' share, which says little of a loosely held atom.", "The carriers' medians are weighted by the heat that each mode carries, and that of the free path needn't be the product of the other two. These medians follow whichever modes still carry the heat, so more scattering can raise them.", "Branches are counted from the lowest at each wavevector.", "The phonons' mesh has 910 wavevectors, and a listed mode's share of the heat is that of all its equivalent wavevectors together. The modes nearest Γ also stand for the longer waves that the mesh misses, so their shares, and those of the lowest frequencies, depend on the mesh. The four-phonon rates are sampled at random, so the lifetime and share of a mode that is scattered mostly that way can be far off.", "Tunnelling between branches is in the conductivity, and is left out of the shares of the heat and of the medians.", "An element's sites are numbered in the order in which the structure lists them.", "The heat capacity and the diffusivity too are the vibrations' alone.", "The supercells' electrons are smeared by 0.2 eV, which weakens any anomaly that comes from the Fermi surface.", "Wavevectors q are in the reciprocal axes of the conventional cell.", "The remaining notes are on the crystal's structure and ground state.", "r²SCAN can give a metal moments that are too large, or that the real one lacks, and can choose the wrong order."], "caution": "Some of these results are doubtful; see the notes after them.", "values": {"conductivity_W_per_m_K": 1.7, "conductivity_by_axis_W_per_m_K": {"a": 1.6, "b": 2.1, "c": 1.3}, "principal_conductivities_W_per_m_K": [1.2, 1.8, 2.1], "isotopically_pure_conductivity_W_per_m_K": 1.7, "conductivity_in_100_nm_grains_W_per_m_K": 1.5, "conductivity_by_axis_within_one_100_nm_grain_W_per_m_K": {"a": 1.4, "b": 1.9, "c": 1.1}, "frequency_below_which_heat_is_carried_in_100_nm_grains_cm-1": {"50%": 69, "90%": 166}, "percent_of_heat_by_the_lowest_three_branches_in_100_nm_grains": 57, "lattice_thermal_diffusivity_mm2_per_s": 0.75, "isochoric_heat_capacity_MJ_per_m3_K": 2.24, "heat_carriers": {"median_free_path_nm": 6.9, "median_speed_km_per_s": 2.5, "median_lifetime_ps": 2.7, "percent_of_heat_capacity_that_carries_half_the_heat": 1.4}, "frequency_below_which_heat_is_carried_cm-1": {"50%": 59, "90%": 158}, "percent_of_heat_by_frequency_cm-1": {"0 to 20": 5, "20 to 40": 25, "40 to 60": 20, "60 to 80": 12, "80 to 100": 9, "100 to 120": 8, "120 to 140": 6, "140 to 160": 4, "160 to 180": 4, "180 to 200": 2, "over 200": 4}, "percent_of_heat_by_branch": {"1": 17, "2": 21, "3": 25, "4": 5, "5": 5, "6": 3, "7 to 30": 24}, "modes_that_carry_the_most_heat": [{"branch": 3, "at": "q = (0, 0, 1/7)", "equivalent_wavevectors": 2, "frequency_cm-1": 27, "speed_km_per_s": 5.0, "lifetime_ps": 28, "percent_of_heat": 4.1}, {"branch": 3, "at": "q = (0, 1/13, 0)", "equivalent_wavevectors": 2, "frequency_cm-1": 37, "speed_km_per_s": 5.2, "lifetime_ps": 12, "percent_of_heat": 2.4}, {"branch": 3, "at": "q = (1/5, 0, 0)", "equivalent_wavevectors": 2, "frequency_cm-1": 31, "speed_km_per_s": 5.2, "lifetime_ps": 14, "percent_of_heat": 2.4}, {"branch": 1, "at": "q = (1/5, 0, 0)", "equivalent_wavevectors": 2, "frequency_cm-1": 15, "speed_km_per_s": 3.2, "lifetime_ps": 30, "percent_of_heat": 1.8}, {"branch": 3, "at": "q = (1/5, 0, 1/7)", "equivalent_wavevectors": 2, "frequency_cm-1": 44, "speed_km_per_s": 5.2, "lifetime_ps": 12, "percent_of_heat": 1.6}, {"branch": 3, "at": "q = (0, 1/13, 1/7)", "equivalent_wavevectors": 4, "frequency_cm-1": 46, "speed_km_per_s": 4.9, "lifetime_ps": 5.4, "percent_of_heat": 1.6}, {"branch": 3, "at": "q = (1/5, 1/13, 0)", "equivalent_wavevectors": 4, "frequency_cm-1": 48, "speed_km_per_s": 5.1, "lifetime_ps": 5.0, "percent_of_heat": 1.5}, {"branch": 2, "at": "q = (1/5, 1/13, 0)", "equivalent_wavevectors": 4, "frequency_cm-1": 26, "speed_km_per_s": 3.1, "lifetime_ps": 11, "percent_of_heat": 1.3}], "heat_capacity_weighted_anharmonic_linewidth_percent_of_frequency": 4.7, "cubic_forces_at_classical_thermal_displacements_percent_of_harmonic": 24, "four_phonon_percent_of_heat_carrying_phonons_scattering": 15, "tunnelling_percent_of_conductivity": 16}, "structure": {"cell": {"a": 11.596, "b": 3.681, "c": 8.471, "beta": 93.58}, "sites": [["Y", "4i", 0.2261, 0, 0.3177], ["V", "2a", 0, 0, 0], ["V", "2d", 0, 0.5, 0.5], ["O", "4i", 0.3347, 0, 0.5562], ["Se", "4i", 0.058, 0, 0.7059], ["Se", "4i", 0.3535, 0, 0.9452]], "relaxed_in": "r²SCAN", "starting_structure": "a guess, made by putting other elements into another crystal's structure, and relaxing or resizing it with learned potentials"}, "ground_state": {"method": "r²SCAN", "program": "dft", "energy_above_hull_meV_per_atom": 62, "magnetic_order": "ferromagnetic", "kind_of_order_is_decided_in_this_method": false}, "notes_on_the_results": {"notes": ["The direction of the lowest principal value lies 29° from c.", "The conductivity would be 17% higher without four-phonon scattering, and 1% lower in the relaxation-time approximation.", "Our own correction for the longest sound waves, which phono3py's mesh samples poorly, gives 10% of the conductivity.", "The grains' walls are taken to scatter every phonon. The conductivity in grains includes 0.27 W/(m K) of tunnelling, which was calculated again with the walls' scattering added to the modes' widths. The values by axis within one grain include tunnelling.", "Tunnelling isn't calculated again for the mean values without four-phonon scattering and with one isotope of each element, but is held at 0.27 W/(m K).", "By the fitted force constants, the lowest optical mode at Γ is 74 cm⁻¹, moving the atoms mostly along a, with 50% of its kinetic energy on Se (49% on Se2), 36% on Y and 12% on V; and the lowest mode of the waves that double the cell, at q = (0, 0, 1/2), is 28 cm⁻¹, with 52% of its kinetic energy on Y and 31% on Se (21% on Se1). Under 40 cm⁻¹ the fit can be off by tens of cm⁻¹, and can hide a weak instability. A mode can be low because its atoms are heavy, so these shares needn't show which atom is held most loosely.", "At 600 K its phonons are strongly damped. Heat then also shifts their frequencies, which is left out, and can change the value by a third or more.", "A separate calculation of its harmonic spectrum, by frozen waves, found no imaginary mode at its own wavevectors.", "The remaining notes are on the crystal's structure and ground state.", "The magnetic order is undecided, since the lowest states are too close to rank with confidence.", "The ground state's bands, in r²SCAN, touch or overlap only slightly, and that functional can close a real gap."]}, "run_times": {"this_property": ["Drawing of randomly displaced supercells: 2 s on 4 vCPUs (AMD EPYC).", "r²SCAN single point, 146 runs (spin-polarised): from 46 s (30 atoms, 3×3×3 k-mesh) to 6.5 min (50 atoms, 3×3×3 k-mesh) on 16 vCPUs (AMD EPYC), summing to 6.5 h.", "phono3py and FourPhonon, phonon Boltzmann transport with three-phonon scattering and randomly sampled four-phonon processes, after a fit of force constants to given forces (10 atoms, 910 three-phonon q-points): 4.4 min on 16 vCPUs (Intel Xeon).", "Together these used 105 vCPU-hours."]}}